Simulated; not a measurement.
{"formula": "Zr4V2Zn3C3", "space_group": "C2/c", "property": "orbital make-up of the electronic states", "method": {"name": "r²SCAN, with Löwdin's projections of the states", "program": "our DFT code", "known_error": "In our tests on 61 crystals, our DFT code and VASP agreed within 0.05 eV on a centre and 1 point on a share nine times in ten, but another choice of orbitals often changes a share by 10 to 60% of itself, and typically moves a centre by 0.1 eV, or by 0.3 for an early metal's d and 0.7 for a metal's p."}, "notes": ["Our DFT code projects the states on free atoms' orbitals, made orthogonal by Löwdin's method, and our own script averages over energy, so counts and shares are approximate.", "A shell's centre is the mean energy of the middle 80% of its filled states, over all its element's atoms, and its marks are the means around their 10% and 90% points. Its count includes its share of the bonds, so a formally empty shell has one too.", "In our tests against measurement (in arXiv:1505.05245 and arXiv:2007.11150), r²SCAN put the d states of Zn and Cd 1.6 to 3.2 eV too high.", "Energies are from the Fermi level, and states are counted down to −17 eV. A shell may have gaps between its marks, so its centre is a mean and needn't be a level. Weight in a distant band can pull a mark far out, and the centre too.", "Densities of states are of both spins, and are converged to about 5%, except beside narrow peaks and in dips. Those at the Fermi level are averaged over about 0.1 eV, so beside a steep edge they take in its tail.", "The rest of the states lies in shells that aren't named, such as most elements' outer s, or in no orbital, as between the atoms. Most metals' empty p shells aren't projected on, so their neighbours' counts and shares take in part of that weight."], "values": {"filled_shells": {"Zr 4d": {"electrons_per_atom": 3.1, "centre_eV": -2.5, "lower_mark_eV": null, "upper_mark_eV": -0.5}, "V 3d": {"electrons_per_atom": 3.9, "centre_eV": -2.09, "lower_mark_eV": -5.5, "upper_mark_eV": -0.4}, "Zn 3d": {"electrons_per_atom": 9.9, "centre_eV": -7.15, "lower_mark_eV": -7.6, "upper_mark_eV": -6.8}, "C 2p": {"electrons_per_atom": 3.3, "centre_eV": -3.62, "lower_mark_eV": -4.9, "upper_mark_eV": -2.4}}, "states_at_the_fermi_level_per_eV_per_atom": 0.47, "mean_states_per_eV_per_atom_in_ranges_from_the_fermi_level": {"−1.5 to 0 eV": 0.69, "−0.3 to 0 eV": 0.41, "0 to 0.3 eV": 0.54, "0 to 1.5 eV": 0.53}, "shares_at_the_fermi_level_percent": {"Zr 4d": 41, "V 3d": 38, "C 2p": 5, "Zn 3d": 1, "the rest": 15}, "states_at_the_fermi_level_per_eV_per_atom_of_its_element": {"Zr 4d": 0.58, "V 3d": 1.08, "Zn 3d": 0.016, "C 2p": 0.092}}, "structure": {"cell": {"a": 9.603, "b": 5.543, "c": 13.792, "beta": 103.9}, "sites": [["Zr", "8f", 0.1184, 0.0758, 0.0998], ["Zr", "8f", 0.2116, 0.0866, 0.4003], ["V", "8f", 0.0629, 0.4129, 0.9296], ["Zn", "4e", 0, 0.8408, 0.25], ["Zn", "8f", 0.1288, 0.4536, 0.2481], ["C", "4c", 0.25, 0.25, 0], ["C", "8f", 0.0791, 0.2627, 0.5]], "relaxed_in": "r²SCAN", "starting_structure": "a calculated one from the Open Quantum Materials Database"}, "ground_state": {"method": "r²SCAN", "program": "our DFT code", "energy_above_hull_meV_per_atom": 80, "magnetic_order": "none"}, "notes_on_the_results": {"notes": ["Part of Zr 4d lies far down, among the s bands, which pull its lower mark down to −7.1 eV, so that isn't given as a value.", "Within 1.5 eV of the Fermi level the density of states, per eV and atom and averaged over about 0.1 eV, is highest (1.02) at −1.30 eV. It stays above half of that from −1.53 to −0.28 eV, which reaches beyond those 1.5 eV. Within 1.5 eV of the Fermi level it is lowest (0.36) at +0.75 eV."]}, "run_times": {"this_property": ["Our DFT code, r²SCAN single point with density of states (24 atoms, 8×8×8 k-mesh, 14×14×14 k-mesh for the density of states): 8.8 min on 16 vCPUs (Intel Xeon)."]}}